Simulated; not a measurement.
{"formula": "Mg3Ga6Al", "space_group": "Immm", "property": "orbital make-up of the electronic states", "method": {"name": "r²SCAN, with Löwdin's projections of the states", "program": "our DFT code", "known_error": "In our tests on 61 crystals, our DFT code and VASP agreed within 0.05 eV on a centre and 1 point on a share nine times in ten, but another choice of orbitals often changes a share by 10 to 60% of itself, and typically moves a centre by 0.1 eV, or by 0.3 for an early metal's d and 0.7 for a metal's p."}, "notes": ["Our DFT code projects the states on free atoms' orbitals, made orthogonal by Löwdin's method, and our own script averages over energy, so counts and shares are approximate.", "A shell's centre is the mean energy of the middle 80% of its filled states, over all its element's atoms, and its marks are the means around their 10% and 90% points. Its count includes its share of the bonds, so a formally empty shell has one too.", "Energies are from the Fermi level, and states are counted down to −17 eV. A shell may have gaps between its marks, so its centre is a mean and needn't be a level. Weight in a distant band can pull a mark far out, and the centre too.", "Densities of states are of both spins, and are converged to about 5%, except beside narrow peaks and in dips. Those at the Fermi level are averaged over about 0.1 eV, so beside a steep edge they take in its tail.", "The rest of the states lies in shells that aren't named, such as most elements' outer s, or in no orbital, as between the atoms. Most metals' empty p shells aren't projected on, so their neighbours' counts and shares take in part of that weight."], "structure": {"cell": {"a": 3.079, "b": 5.594, "c": 21.463}, "sites": [["Mg", "2a", 0, 0, 0], ["Mg", "4j", 0.5, 0, 0.2948], ["Ga", "4i", 0, 0, 0.1839], ["Ga", "8l", 0, 0.2471, 0.3958], ["Al", "2c", 0.5, 0.5, 0]], "relaxed_in": "r²SCAN", "starting_structure": "a calculated one from the Alexandria database"}, "values": {"filled_shells": {"Ga 4s": {"electrons_per_atom": 1.2, "centre_eV": -6.03, "lower_mark_eV": -10.2, "upper_mark_eV": -1.4}, "Ga 4p": {"electrons_per_atom": 2.4, "centre_eV": -3.76, "lower_mark_eV": -8.5, "upper_mark_eV": -0.7}, "Al 3p": {"electrons_per_atom": 2.2, "centre_eV": -3.77, "lower_mark_eV": -8.2, "upper_mark_eV": -0.8}}, "states_at_the_fermi_level_per_eV_per_atom": 0.33, "mean_states_per_eV_per_atom_in_ranges_from_the_fermi_level": {"−1.5 to 0 eV": 0.33, "−0.3 to 0 eV": 0.34, "0 to 0.3 eV": 0.3, "0 to 1.5 eV": 0.33}, "shares_at_the_fermi_level_percent": {"Ga 4p": 56, "Ga 4s": 17, "Al 3p": 8, "the rest": 19}, "states_at_the_fermi_level_per_eV_per_atom_of_its_element": {"Ga 4s": 0.092, "Ga 4p": 0.3, "Al 3p": 0.27}}, "ground_state": {"method": "r²SCAN", "program": "our DFT code", "energy_above_hull_meV_per_atom": 100, "magnetic_order": "none"}, "notes_on_the_results": {"notes": ["Within 1.5 eV of the Fermi level the density of states, per eV and atom and averaged over about 0.1 eV, is highest (0.40) at the upper end of that range. Within 1.5 eV of the Fermi level it is lowest (0.30) at +0.20 eV."]}, "run_times": {"this_property": ["Our DFT code, r²SCAN single point with density of states (10 atoms, 12×12×12 k-mesh, 21×21×21 k-mesh for the density of states): 76 s on 16 vCPUs (AMD EPYC)."]}}